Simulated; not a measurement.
{"formula": "Mn2TiGa", "space_group": "P4/mmm", "property": "core-level shift in X-ray photoemission", "of": {"line": "Mn 2p", "reference": "ferromagnetic MnP, in space group 62"}, "method": {"name": "r²SCAN without spin–orbit coupling, with a core electron lifted to the Fermi level on one atom in a supercell of 32 atoms, and the valence electrons relaxed (ΔSCF). Our own script subtracts the reference crystal's result", "program": "VASP 6.6.1", "known_error": "Our only tests on magnets were ten lines of Fe, Co, Ni, NiO, Co₃Sn₂S₂, CuBi₂O₄ and VN (to which r²SCAN gives moments), of which divalent Cu's lay 1.5 eV below the measured one, and the others from 0.7 below to 0.4 above, while in ionic oxides without moments most lines were about 1 eV too high."}, "notes": ["A positive shift is a higher binding energy than the reference's. The initial-state part is from the level's depth in the ground state, and the screening part is positive where the hole is screened less well than in the reference. Satellites, vibrations and surfaces are left out.", "The level's depth is from the crystal's own cell, and the screening part from two runs of the supercell with the same settings, with the hole and without. There the hole's atom is a species of its own, and the others may have softer PAW files.", "The reference was calculated at its measured structure.", "The remaining notes are on the crystal's structure and ground state.", "r²SCAN can give a metal moments that are too large, or that the real one lacks, and can choose the wrong order."], "values": {"binding_energy_from_the_fermi_level_eV": 638.36, "binding_energy_shift_eV": -0.34, "initial_state_part_eV": -0.58, "screening_part_eV": 0.24, "counted_from": "the Fermi level", "reference_counted_from": "the Fermi level"}, "structure": {"cell": {"a": 4.046, "c": 3.321}, "sites": [["Mn", "2e", 0, 0.5, 0.5], ["Ti", "1a", 0, 0, 0], ["Ga", "1c", 0.5, 0.5, 0]], "relaxed_in": "r²SCAN", "starting_structure": "a calculated one from the Open Quantum Materials Database"}, "ground_state": {"method": "r²SCAN", "program": "our DFT code", "energy_above_hull_meV_per_atom": 10, "magnetic_order": "ferrimagnetic"}, "notes_on_the_results": {"notes": ["The spins were started in the crystal's ferrimagnetic order. The calculated moment on Mn, if it is real, would split the line into a multiplet. That is left out, since the level is averaged over both spins, so a spectrum's tallest peak may lie elsewhere. The hole changes its atom's valence moment from 2.6 to 2.2 μB. A real line then has satellites, and this is the energy of its best screened part.", "In the reference, the hole changes its atom's moment from 1.9 to 0.3 μB, which is part of the screening there."]}, "run_times": {"this_property": ["VASP, r²SCAN ground state with its core levels, 2 runs (spin-polarised): 4.5 min (8 atoms, 896 k-points) and 5.5 min (4 atoms, 3,744 k-points) on 16 vCPUs.", "VASP, r²SCAN ΔSCF core-level binding energy from a ground state and a core-hole run, 2 runs (32 atoms, spin-polarised): 36 min (75 k-points) and 39 min (4×4×4 k-mesh) on 16 vCPUs.", "Together these used 23 vCPU-hours.", "Its runs, timed or not, include those on its reference."]}}